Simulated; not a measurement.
{"formula": "Rb3Pb2MnF9", "space_group": "P-3m1", "property": "effective masses", "method": {"name": "r²SCAN+U without spin–orbit coupling or phonons, as the bare bands' conductivity masses, averaged over each edge's carriers at 300 K", "program": "The DFT code and BoltzTraP2 26.3.1", "known_error": "We have no test on magnets, whose masses depend strongly on the functional and the U."}, "notes": ["A carrier's mass is the harmonic mean over directions.", "The distance to the next band is the least at one k-point, among the states within 0.1 eV of the edge.", "A density-of-states mass is that of one band with both spins which would hold as many carriers.", "Spin–orbit coupling on its heavy atoms can change the masses markedly.", "The moments are held in their order, which a real crystal may have lost at 300 K. Another order, even of nearly the same energy, can halve or double a heavy mass.", "These masses can depend strongly on the U, and with the same U two codes differed by a quarter in one of our tests. Real carriers in such a crystal may hop as small polarons, which are left out.", "Coordinates of k are in the reciprocal axes of the conventional cell.", "The remaining notes are on the crystal's structure and ground state.", "In our tests on five chlorides and bromides, the gap in r²SCAN with a U was up to 1.5 eV too narrow. We have tested no fluoride, whose gap may be several eV too narrow.", "With spin–orbit coupling a gap in r²SCAN+U is usually too narrow, so it needn't be nearer the real one than the gap without.", "r²SCAN+U can choose the wrong magnetic order, or give one to a crystal that really has none."], "caution": "The crystal's structure or ground state is in some doubt; see the notes after the results.", "structure": {"cell": {"a": 6.502, "c": 7.969}, "sites": [["Rb", "1a", 0, 0, 0], ["Rb", "2d", "1/3", "2/3", 0.3381], ["Pb", "2d", "1/3", "2/3", 0.8162], ["Mn", "1b", 0, 0, 0.5], ["F", "3e", 0.5, 0, 0], ["F", "6i", 0.1528, 0.8472, 0.6525]], "relaxed_in": "r²SCAN+U (U = 1.7 eV on Mn)", "starting_structure": "a calculated one from the Alexandria database"}, "values": {"electron_mass_mₑ": 0.98, "electron_masses_by_direction_mₑ": {"in the ab plane": 1.0, "along c": 0.95}, "electron_density_of_states_mass_mₑ": 2.0, "effective_density_of_conduction_states_at_300_K_per_cm3": 7.1e+19, "conduction_bottom_at": "near k = (0, 0.28, 0.39)", "distance_to_the_next_conduction_band_of_its_spin_eV": 0.18, "distance_to_the_conduction_bottom_of_the_other_spin_eV": 0.12, "hole_mass_mₑ": 1.5, "hole_masses_by_direction_mₑ": {"in the ab plane": 1.4, "along c": 1.7}, "hole_density_of_states_mass_mₑ": 2.8, "effective_density_of_valence_states_at_300_K_per_cm3": 1.2e+20, "valence_top_at": "near k = (0.37, 0, 0.16)", "distance_to_the_next_valence_band_of_its_spin_eV": 0.24, "distance_to_the_valence_top_of_the_other_spin_eV": 1.26}, "ground_state": {"method": "r²SCAN+U", "program": "dft", "energy_above_hull_meV_per_atom": 46, "magnetic_order": "ferromagnetic", "kind_of_order_is_decided_in_this_method": false}, "notes_on_the_results": {"notes": ["The remaining notes are on the crystal's structure and ground state.", "The magnetic order is undecided, since the lowest states are too close to rank with confidence.", "The gap depends on the order: in r²SCAN+U and on the same k-points, another state, with opposed spins and no net moment, has a gap that is 0.11 eV wider."]}, "run_times": {"this_property": ["r²SCAN+U single point with band energies, 6 runs (15 atoms, 144 k-points, spin-polarised): from 5 s (bands at 2 k-points) to 56 s (bands at 320 k-points) on 16 vCPUs, summing to 2.0 min.", "BoltzTraP2, band interpolation and Boltzmann transport (15 atoms, 8 bands, 446 irreducible k-points): 7 s on 4 vCPUs (AMD EPYC).", "Together these used 33 vCPU-minutes."]}}